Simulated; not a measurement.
{"formula": "Ti2GeSi3", "space_group": "C222_1", "property": "dilute substitutional solute", "of": {"solute": "B", "on_the_site_of": "Si"}, "method": {"name": "r²SCAN supercell, relaxed in a fixed cell and corrected for its strain", "program": "dft", "known_error": "In pure non-magnetic metals, plain r²SCAN missed 22 measured heats of solution by 0.13 eV on average and up to 0.5, 32 changes of volume by 0.6 Å³ and up to 3.8, with transition metals' the worst, and 18 bindings with a vacancy by 0.07 eV and up to 0.2, and all three heats at saturation were 0.3 to 0.7 eV too high; no compound was checked."}, "notes": ["One atom of B took the place of one of Si in a supercell of 48 atoms that repeats every 9.6 Å, and the atoms were relaxed in the fixed cell. Each of two unlike sites was calculated.", "No site between the atoms was calculated, and B usually prefers one in a metal. Each relaxation kept its starting symmetry, so a lower form with less would have been missed. Zero-point motion and the entropy of vibrations are left out.", "An element's sites are numbered in the order in which the structure lists them."], "values": {"replaces": "Si", "site": ["Si", "4b", 0, 0.0873, 0.25], "heat_of_solution_from_its_element_eV": 1.67, "chemical_potential_of_the_replaced_atom_for_that_heat_from_its_element_eV": -0.05, "heat_of_solution_at_saturation_eV": 2.57, "change_of_volume_Å3_per_solute_atom": -5.9}, "structure": {"cell": {"a": 4.843, "b": 8.335, "c": 8.581}, "sites": [["Ti", "4a", 0.2472, 0, 0], ["Ti", "4b", 0, 0.751, 0.25], ["Ge", "4b", 0, 0.4146, 0.25], ["Si", "4b", 0, 0.0873, 0.25], ["Si", "8c", 0.244, 0.1638, 0.4968]], "relaxed_in": "r²SCAN", "starting_structure": "an ordered model of a disordered alloy, made by putting other elements into a structure from the Materials Project or the Crystallography Open Database and relaxing it with the learned potential PET-OMat"}, "ground_state": {"method": "r²SCAN", "program": "dft", "energy_above_hull_meV_per_atom": 65, "magnetic_order": "none"}, "notes_on_the_results": {"notes": ["Its heat of solution on Si1 is 1.67 eV, counted from α-rhombohedral B (space group R-3m). That is for the growth of the host that favours the solute most, with a chemical potential, counted from the element at 0 K, of −0.05 eV for Si, in equilibrium with elemental Ge and solid TiSi from the Materials Project. It would be 1.76 eV on Si2. At saturation the heat on Si1 is 2.57 eV, with chemical potentials, counted from the elements at 0 K, of −0.90 eV for B and −0.05 eV for Si, in equilibrium with elemental Ge, solid TiSi from the Materials Project and solid TiB₂ from the Materials Project. The higher that is, the less dissolves there. The other elements' sites weren't calculated, and may be cheaper. The host lies 65 meV per atom above its competing phases, which set the chemical potentials. Its own atoms' are on average that much higher, and one element's may be several times that, which would shift the heats.", "Relaxing moves the nearest atoms: 2 Si by 0.18 Å inwards on average; 5 Ti by 0.03 Å inwards on average; 3 Ge by 0.06 Å inwards on average. By the cell's stress and the host's bulk modulus, each atom of B would shrink the crystal by 5.9 Å³, or 41% of a mean atom's volume. For the fixed cell's strain, 0.01 eV has been taken off its energy there. No moment was put on the solute."]}, "run_times": {"this_property": ["Choice of a supercell: 3 s on 16 vCPUs (AMD EPYC).", "r²SCAN single point, 7 runs: from 13 s (12 atoms, 864 k-points) to 2.6 min (48 atoms, 6×6×6 k-mesh) on 16 vCPUs (AMD EPYC), summing to 7.2 min.", "r²SCAN relaxation in a fixed cell, 4 runs (48 atoms, 3×3×3 k-mesh): from 24 s (4 steps) to 61 s (6 steps) on 16 vCPUs (AMD EPYC), summing to 3.2 min.", "Together these used 2.8 vCPU-hours.", "Its runs, timed or not, include those on the perfect crystal, but not any shared ones behind its elements' energies and its competing phases."]}}